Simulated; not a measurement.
{"formula": "Ta2RhAu", "space_group": "Pmmm", "property": "Bader charges", "method": {"name": "r²SCAN, with Bader's analysis of the density", "program": "our DFT code", "known_error": "In our tests on over 100 crystals, our DFT code's and VASP's mean charges of an element differed by 0.01 e in the median, and by about 0.3 e at most, in perchlorates, where our DFT code's match a calculation with all the electrons."}, "notes": ["A Bader charge is not an oxidation state: in a salt it's usually smaller, and in an alloy it also counts how the atoms share the space.", "Our own script averages the atoms' charges, and gives any maximum of the density on a bond between two like atoms of a non-metal or metalloid to those atoms.", "Electrons between the atoms, as in an electride, count as an atom's unless the density has a maximum there.", "The values leave out spin–orbit coupling."], "structure": {"cell": {"a": 2.865, "b": 4.064, "c": 5.614}, "sites": [["Ta", "2q", 0, 0, 0.2406], ["Rh", "1f", 0.5, 0.5, 0], ["Au", "1h", 0.5, 0.5, 0.5]], "relaxed_in": "r²SCAN", "starting_structure": "a calculated one from the Alexandria database"}, "values": {"mean_charges_e": {"Ta": 1.04, "Rh": -0.95, "Au": -1.12}, "mean_basin_volumes_Å3": {"Ta": 14.2, "Rh": 17.4, "Au": 19.5}}, "ground_state": {"method": "r²SCAN", "program": "our DFT code", "energy_above_hull_meV_per_atom": 60, "magnetic_order": "none"}, "run_times": {"this_property": ["Our DFT code, r²SCAN single point with Bader charges (4 atoms, 3,240 k-points): 49 s on 4 vCPUs (Intel Xeon)."]}}